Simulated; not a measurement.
{"formula": "Mn2CrGa", "space_group": "P4/mmm", "property": "plasma frequency and Fermi velocity", "method": {"name": "r²SCAN", "program": "The DFT code and BoltzTraP2 26.3.1", "known_error": "In our tests on 28 metals, its plasma frequencies missed the measured ones by 13% in the median and were mostly too high, most of all in the magnets Fe and FeSn, at 1.7 and 2.6 times the measured."}, "notes": ["BoltzTraP2 interpolated the bands from 324 irreducible k-points. The sums over the Fermi surface are at 300 K, without spin–orbit coupling. The plasma frequency is Drude's, unscreened. All electrons are taken to have one mean free path λ, which isn't calculated. Correlations that make electrons heavier are left out.", "These are the figures of the magnetic order that is given, and can change much with that order.", "The remaining notes are on the crystal's structure and ground state.", "r²SCAN puts the magnetic metals Cr, Fe and Co too low in energy beside many of their compounds, so one that has been made can seem unstable, most of all where that element is among its competing phases.", "r²SCAN can give a metal moments that are too large, or that the real one lacks, and can choose the wrong order.", "r²SCAN's large moments on Mn made several metals' volumes over 5% too large in our tests."], "values": {"plasma_frequency_eV": 4.23, "rms_fermi_velocity_1e5_m_per_s": 4.39, "resistivity_times_mean_free_path_1e-16_ohm_m2": 13.3, "lowest_plasma_frequency_eV": 3.41, "highest_plasma_frequency_eV": 4.58, "resistivity_times_mean_free_path_along_best_axis_1e-16_ohm_m2": 12.2, "resistivity_times_mean_free_path_along_worst_axis_1e-16_ohm_m2": 16.6, "spin_polarisation_of_current_percent": 27}, "structure": {"cell": {"a": 3.129, "c": 5.929}, "sites": [["Mn", "2g", 0, 0, 0.2451], ["Cr", "1c", 0.5, 0.5, 0], ["Ga", "1d", 0.5, 0.5, 0.5]], "relaxed_in": "r²SCAN", "starting_structure": "a calculated one from the Alexandria database"}, "ground_state": {"method": "r²SCAN", "program": "dft", "energy_above_hull_meV_per_atom": 50, "magnetic_order": "ferrimagnetic"}, "notes_on_the_results": {"notes": ["The plasma frequency is 4.58 eV in the ab plane and 3.41 along c, with a root mean square of 4.23.", "The resistivity times λ is 12.2 × 10⁻¹⁶ Ω m² in the ab plane and 16.6 along c, with a harmonic mean of 13.3.", "The mean plasma frequency is 3.37 eV for the majority spin and 2.55 eV for the minority spin, which add in squares. In these sums the two spins have 0.22 and 0.29 states per eV and atom, with root-mean-square velocities of 5.30 and 3.53 × 10⁵ m/s. With one relaxation time, the current's spin polarisation is 27%, in favour of the majority spin.", "The remaining notes are on the crystal's structure and ground state.", "The crystal lies 50 meV per atom above another structure of this formula, one built by analogy with a form of Mn₂CrAl, in space group Fm-3m."]}, "run_times": {"this_property": ["r²SCAN single point with band energies, 3 runs (4 atoms, 3,584 k-points, spin-polarised): from 7 s (bands at 126 k-points) to 13 s (bands at 320 k-points) on 16 vCPUs (AMD EPYC), summing to 32 s.", "BoltzTraP2, band interpolation and Boltzmann transport, 2 runs (4 atoms, 8 bands): 15 s (126 irreducible k-points) and 17 s (324 irreducible k-points) on 4 vCPUs (AMD EPYC).", "Together these used 11 vCPU-minutes."]}}